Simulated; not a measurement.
{"formula": "HfSe", "space_group": "P-6m2", "property": "electron–phonon coupling and superconductivity", "method": {"name": "An attempt at harmonic phonons and their coupling to the electrons by linear response in r²SCAN, without spin–orbit coupling, and then at the isotropic Eliashberg equations, with an assumed μ* of 0.13, the conventional value (arXiv:cond-mat/9604124), which we take at the phonons' root mean square energy", "program": "dft"}, "notes": ["The DFT code relaxed the crystal again in r²SCAN, where its volume is the same. Linear response gave its harmonic phonons and their coupling to the electrons, on a mesh that stands for a supercell 14 Å wide. The electrons' smearing of 0.4 eV, with which the phonons were calculated, can hide a weak charge-density wave. For the sums over the Fermi surface, the phonons and their coupling were interpolated onto a much denser mesh."], "caution": "Some of these results are doubtful; see the notes after them.", "structure": {"cell": {"a": 3.515, "c": 3.613}, "sites": [["Hf", "1a", 0, 0, 0], ["Se", "1d", "1/3", "2/3", 0.5]], "relaxed_in": "r²SCAN", "starting_structure": "a calculated one from the Alexandria database"}, "values": {"electron_phonon_coupling_lambda": null, "superconducting_temperature_K": null}, "ground_state": {"method": "r²SCAN", "program": "dft", "energy_above_hull_meV_per_atom": 0, "magnetic_order": "none"}, "notes_on_the_results": {"notes": ["No value is given. It is a semimetal or a poor metal, with a plasma energy of 0.9 eV in r²SCAN, whose few carriers depend too much on the functional and the mesh.", "The run's numbers follow all the same. They may be far off.", "Coupling: λ = 0.03, with 0.07 states per eV per atom at r²SCAN's Fermi level. The phonons that couple have a logarithmic mean of 5.6 meV and a root mean square of 13.0 meV, so λ⟨ω²⟩ = 5 meV². That product goes inversely as the mass of the atoms that move, so it weighs light atoms most, and compares the strength of scattering only between crystals of like masses. The highest phonon is 29.6 meV.", "Phonons under 4.8 meV give half of λ. By wavevector, the 1% of the zone that couples most strongly gives half. The three lowest of the 6 branches give 83%. By the atoms that move, Hf gives 0.02 and Se gives 0.01.", "Transition: the isotropic Eliashberg equations give none down to 0.1 K with an assumed repulsion of μ* = 0.13, or even 0.10.", "The coupling makes the electrons 1 + λ = 1.03 times as heavy, and with that their heat capacity over the temperature is γ = 0.34 mJ/(mol K²) per formula unit. The bands alone give a plasma energy of E = 0.9 eV and a Fermi speed of v = 0.30 × 10⁶ m/s, in the mean over directions. With no isotropic transition, no gap, penetration depth or coherence length is given.", "With an eighth of the points on the mesh for the Fermi surface, λ comes out 14% lower. That is usually mostly the coarser mesh's own error, and no error bar. The full mesh's density of states is within 3% of the converged one. The phonons' own mesh wasn't refined.", "The remaining notes are on the crystal's structure and ground state.", "Spin–orbit coupling takes the ground state's density of states at the Fermi level from 0.06 to 0.09 per eV per atom."], "on_the_method": {"known_error": "In our tests on 39 superconductors it gave 0.3 to 5.5 times the measured transition temperature, and typically 1.3 times, on 20 its λ was typically 1.5 times the value inferred from experiment, and a few metals that hardly superconduct, or don't, got transitions of up to 12 K. Those runs had passed the checks that this one failed."}}, "run_times": {"this_property": ["r²SCAN single point (2 atoms, 7×7×7 k-mesh): 4 s on 4 vCPUs (Intel Xeon).", "r²SCAN relaxation, 2 runs (2 atoms, 2 steps): 10 s (14×14×14 k-mesh) and 17 s (6,498 k-points) on 4 vCPUs (Intel Xeon).", "r²SCAN DFPT electron–phonon coupling with its ground state, Boltzmann resistivity and Eliashberg equations (2 atoms, 12×12×12 k-mesh, 4×4×4 q-mesh, 28×28×28 fine k- and q-mesh): 7.0 min on 16 vCPUs (Intel Xeon).", "Together these used 1.9 vCPU-hours."]}}